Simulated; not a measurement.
{"formula": "Hf4Fe3Pd", "space_group": "Pmmm", "property": "plasma frequency and Fermi velocity", "method": {"name": "r²SCAN", "program": "The DFT code and BoltzTraP2 26.3.1", "known_error": "In our tests on 28 metals, its plasma frequencies missed the measured ones by 13% in the median and were mostly too high, most of all in the magnets Fe and FeSn, at 1.7 and 2.6 times the measured."}, "notes": ["BoltzTraP2 interpolated the bands from 693 irreducible k-points. The sums over the Fermi surface are at 300 K, without spin–orbit coupling. The plasma frequency is Drude's, unscreened. All electrons are taken to have one mean free path λ, which isn't calculated. Correlations that make electrons heavier are left out.", "These are the figures of the magnetic order that is given, and can change much with that order.", "The remaining notes are on the crystal's structure and ground state.", "r²SCAN puts the magnetic metals Cr, Fe and Co too low in energy beside many of their compounds, so one that has been made can seem unstable, most of all where that element is among its competing phases.", "r²SCAN can give a metal moments that are too large, or that the real one lacks, and can choose the wrong order."], "structure": {"cell": {"a": 3.201, "b": 4.558, "c": 8.972}, "sites": [["Hf", "1a", 0, 0, 0], ["Hf", "1c", 0, 0, 0.5], ["Hf", "2r", 0, 0.5, 0.2365], ["Fe", "1f", 0.5, 0.5, 0], ["Fe", "2s", 0.5, 0, 0.2524], ["Pd", "1h", 0.5, 0.5, 0.5]], "relaxed_in": "r²SCAN", "starting_structure": "a calculated one from the Alexandria database"}, "values": {"plasma_frequency_eV": 4.84, "rms_fermi_velocity_1e5_m_per_s": 5.38, "resistivity_times_mean_free_path_1e-16_ohm_m2": 12.1, "lowest_plasma_frequency_eV": 4.62, "highest_plasma_frequency_eV": 4.95, "resistivity_times_mean_free_path_along_best_axis_1e-16_ohm_m2": 11.3, "resistivity_times_mean_free_path_along_worst_axis_1e-16_ohm_m2": 13.6, "spin_polarisation_of_current_percent": 56}, "ground_state": {"method": "r²SCAN", "program": "dft", "energy_above_hull_meV_per_atom": 88, "magnetic_order": "ferromagnetic"}, "notes_on_the_results": {"notes": ["The plasma frequency is 4.95 eV along b, 4.94 along a and 4.62 along c, with a root mean square of 4.84.", "The resistivity times λ is 11.3 × 10⁻¹⁶ Ω m² along a, 11.7 along b and 13.6 along c, with a harmonic mean of 12.1.", "The mean plasma frequency is 4.27 eV for the majority spin and 2.28 eV for the minority spin, which add in squares. In these sums the two spins have 0.31 and 0.20 states per eV and atom, with root-mean-square velocities of 6.08 and 4.05 × 10⁵ m/s. With one relaxation time, the current's spin polarisation is 56%, in favour of the majority spin."]}, "run_times": {"this_property": ["r²SCAN single point with band energies, 6 runs (8 atoms, 800 k-points, spin-polarised): from 49 s (bands at 276 k-points) to 92 s (bands at 346 k-points) on 16 vCPUs (Intel Xeon), summing to 6.8 min.", "BoltzTraP2, band interpolation and Boltzmann transport, 3 runs (8 atoms, 15 bands): from 9 s (112 irreducible k-points) to 12 s (693 irreducible k-points) on 4 vCPUs (AMD EPYC), summing to 31 s.", "Together these used 1.8 vCPU-hours."]}}